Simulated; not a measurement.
{"formula": "Pr3Au6Sn5", "space_group": "Pmmn", "property": "Mössbauer parameters", "of": {"nucleus": "197Au"}, "method": {"name": "r²SCAN", "program": "our DFT code", "known_error": "Those of linear gold(I) were 11 to 38% too small, and those of square-planar gold(III) up to 1.9 mm/s off, most of all where the measured one is near zero."}, "notes": ["Spin–orbit coupling is left out, which can move the gradients at and beside Au and Sn. In our tests it moved some heavy elements' by next to nothing, and Bi's in Bi₂Se₃ by over half.", "The line was fitted to shifts from −1.47 to +2.45 mm/s, so one outside that range may be further off.", "The remaining notes are on the crystal's structure and ground state.", "Pr is calculated as trivalent, with its 4f electrons held in the core, so their moment and levels are left out. Its PAW file is pslibrary's, regenerated with an added f projector that was set by agreement with VASP.", "The ground state's values with spin–orbit coupling are our DFT code's without it, plus the changes that VASP finds in r²SCAN, since our DFT code can't add it with our PAW files that hold 4f electrons in the core."], "caution": "Some of these results are doubtful; see the notes after them.", "values": {"sites": {"Au1": {"isomer_shift_mm_per_s": null, "quadrupole_splitting_mm_per_s": -0.48, "Vzz_1e21_V_per_m2": -4.13, "asymmetry": 0.79, "Vzz_axis": "along b"}, "Au2": {"isomer_shift_mm_per_s": null, "quadrupole_splitting_mm_per_s": -0.75, "Vzz_1e21_V_per_m2": -6.99, "asymmetry": 0.29, "Vzz_axis": "along b"}, "Au3": {"isomer_shift_mm_per_s": null, "quadrupole_splitting_mm_per_s": -1.54, "Vzz_1e21_V_per_m2": -13.2, "asymmetry": 0.79, "Vzz_axis": "at 61° to its shortest bond (to Sn)"}, "Au4": {"isomer_shift_mm_per_s": null, "quadrupole_splitting_mm_per_s": -0.11}}}, "structure": {"origin_choice": 2, "cell": {"a": 4.575, "b": 13.609, "c": 10.475}, "sites": [["Pr", "2a", 0.25, 0.25, 0.2441], ["Pr", "4e", 0.25, 0.5691, 0.2456], ["Au", "2b", 0.25, 0.75, 0.0358], ["Au", "2b", 0.25, 0.75, 0.4522], ["Au", "4e", 0.25, 0.1033, 0.979], ["Au", "4e", 0.25, 0.5831, 0.6217], ["Sn", "2a", 0.25, 0.25, 0.7825], ["Sn", "4e", 0.25, 0.1116, 0.5225], ["Sn", "4e", 0.25, 0.5869, 0.8767]], "relaxed_in": "r²SCAN", "starting_structure": "a calculated one from the Materials Project"}, "ground_state": {"method": "r²SCAN", "program": "our DFT code", "energy_above_hull_meV_per_atom": 0, "magnetic_order_without_4f_moments": "none"}, "notes_on_the_results": {"notes": ["The parameters are for atoms at rest. Velocities are for the γ ray of 77.3 keV. The splitting has the sign of eQVzz, for the ground level's tabulated quadrupole moment Q of +547 mb (Stone, IAEA, INDC(NDS)-0833, 2021). A site's number counts its element's sites in the structure's order.", "At Au1 the isomer shift comes out as +1.54 mm/s.", "At Au1, a coarser mesh of k-points changes the quadrupole splitting by 0.03 mm/s.", "At Au2 the isomer shift comes out as +1.71 mm/s.", "At Au3 the isomer shift comes out as +2.71 mm/s.", "At Au4 the isomer shift comes out as +3.01 mm/s.", "At Au4, a coarser mesh of k-points changes the quadrupole splitting by 0.06 mm/s.", "So its gradient, in 10²¹ V/m², isn't given as a value: Vzz = −1.06 at 25° to its shortest bond (to Sn) and η = 0.20.", "By Löwdin's projections in our DFT code, Au1's d orbitals hold 9.67 electrons, and dxy + dx²−y² − (dxz + dyz)/2 − dz² is +0.02, with z along the axis of Vzz; Au2's d orbitals hold 9.67 electrons, and dxy + dx²−y² − (dxz + dyz)/2 − dz² is +0.03, with z along the axis of Vzz; Au3's d orbitals hold 9.65 electrons, and dxy + dx²−y² − (dxz + dyz)/2 − dz² is +0.02, with z along the axis of Vzz. These counts move charge from anions to cations, so they compare only between sites with like neighbours, and to about 0.03 electron. A positive imbalance makes Vzz more positive, but uneven p orbitals, which aren't counted, often outweigh it.", "The isomer shift is against a source in Pt, from the density at the nucleus by a straight line that is fitted to the measured shifts of 12 sites. It misses those by nearly a fifth of their range, so the shift isn't given as a value. Any hyperfine field from the 4f moments of Pr is left out."]}, "run_times": {"this_property": ["Our DFT code, r²SCAN single point with electric field gradients (28 atoms, 162 k-points): 4.4 min on 4 vCPUs (Intel Xeon).", "Our DFT code, r²SCAN single point with electric field gradients on a coarser k-mesh as a check (28 atoms, 84 k-points): 3.5 min on 4 vCPUs (Intel Xeon).", "Our DFT code, r²SCAN single point (28 atoms, 144 k-points): 98 s on 16 vCPUs (Intel Xeon).", "Together these used 58 vCPU-minutes."]}}